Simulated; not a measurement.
{"formula": "KBaFeF6", "space_group": "P312", "property": "electric field gradients and quadrupole couplings", "method": {"name": "r²SCAN+U (U = 2.5 eV on Fe)", "program": "dft", "known_error": "In our tests on 74 crystals, none a known magnet or with a U, 83 quadrupole couplings lay typically 10% from the measured ones, but small ones can be far off, and in four salts with nearly degenerate d orbitals Fe's Mössbauer splittings were mostly 1.6 to 3 times too large."}, "notes": ["The gradients are for atoms at rest. Vzz is the tensor's principal value of largest size. A coupling is the size of eQVzz/h, for the isotope's tabulated quadrupole moment Q (Stone, IAEA, INDC(NDS)-0833, 2021).", "The gradients are those of the magnetic state, whose order, uneven filling of the orbitals or slight distortion can give a site a gradient or an asymmetry that the structure's symmetry forbids. Where it makes a site's atoms differ, the largest is given. An NQR line leaves out the hyperfine field of that order, which would split it.", "The remaining notes are on the crystal's structure and ground state.", "In our tests on five chlorides and bromides, the gap in r²SCAN with a U was up to 1.5 eV too narrow. We have tested no fluoride, whose gap may be several eV too narrow.", "r²SCAN+U can choose the wrong magnetic order, or give one to a crystal that really has none."], "caution": "The crystal's structure or ground state is in some doubt; see the notes after the results.", "structure": {"cell": {"a": 5.998, "c": 5.22}, "sites": [["K", "1a", 0, 0, 0], ["Ba", "1d", "1/3", "2/3", 0.5], ["Fe", "1e", "2/3", "1/3", 0], ["F", "6l", 0.4083, 0.0579, 0.7864]], "relaxed_in": "r²SCAN+U (U = 2.5 eV on Fe)", "starting_structure": "a calculated one from the Alexandria database"}, "values": {"sites": {"K": {"Vzz_1e21_V_per_m2": 2.88, "asymmetry": 0.0, "Vzz_axis": "along c", "isotope": "39K", "quadrupole_coupling_size_MHz": 4.2, "highest_NQR_line_MHz": 2.1}, "Ba": {"Vzz_1e21_V_per_m2": 0.29, "asymmetry": 0.0, "isotope": "137Ba", "quadrupole_coupling_size_MHz": 1.68, "highest_NQR_line_MHz": 0.839}, "Fe": {"Vzz_1e21_V_per_m2": 0.148, "asymmetry": 0.0}, "F": {"Vzz_1e21_V_per_m2": 6.76, "asymmetry": 0.23}}}, "ground_state": {"method": "r²SCAN+U", "program": "dft", "energy_above_hull_meV_per_atom": 70, "magnetic_order": "antiferromagnetic", "kind_of_order_is_decided_in_this_method": false}, "notes_on_the_results": {"notes": ["The remaining notes are on the crystal's structure and ground state.", "The magnetic order is undecided, since the lowest states are too close to rank with confidence.", "The gap depends on the order: in r²SCAN+U and on the same k-points, another state, with a net moment of 5.0 μB per formula unit, has a gap that is 0.13 eV narrower."]}, "run_times": {"this_property": ["r²SCAN+U single point with electric field gradients (18 atoms, 150 k-points, spin-polarised): 23 s on 16 vCPUs (Intel Xeon)."]}}